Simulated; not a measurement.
{"formula": "CaIr3Si2", "space_group": "Imma", "property": "orbital make-up of the electronic states", "method": {"name": "r²SCAN, with Löwdin's projections of the states", "program": "our DFT code", "known_error": "In our tests on 61 crystals, our DFT code and VASP agreed within 0.05 eV on a centre and 1 point on a share nine times in ten, but another choice of orbitals often changes a share by 10 to 60% of itself, and typically moves a centre by 0.1 eV, or by 0.3 for an early metal's d and 0.7 for a metal's p."}, "notes": ["Our DFT code projects the states on free atoms' orbitals, made orthogonal by Löwdin's method, and our own script averages over energy, so counts and shares are approximate.", "A shell's centre is the mean energy of the middle 80% of its filled states, over all its element's atoms, and its marks are the means around their 10% and 90% points. Its count includes its share of the bonds, so a formally empty shell has one too.", "Energies are from the Fermi level, and states are counted down to −12 eV, or −17 for Si 3p. A shell may have gaps between its marks, so its centre is a mean and needn't be a level. Weight in a distant band can pull a mark far out, and the centre too.", "Densities of states are of both spins, and are converged to about 5%, except beside narrow peaks and in dips. Those at the Fermi level are averaged over about 0.1 eV, so beside a steep edge they take in its tail.", "The rest of the states lies in shells that aren't named, such as most elements' outer s, or in no orbital, as between the atoms. Most metals' empty p shells aren't projected on, so their neighbours' counts and shares take in part of that weight.", "The empty d shell of Ca is projected on for the shares, and not for the counts.", "The d shell of Ca is wide enough to take in part of the neighbours' states, so its weight at the Fermi level can be too high.", "These states are calculated without spin–orbit coupling, which would split Ir 5d."], "structure": {"cell": {"a": 7.082, "b": 9.726, "c": 5.598}, "sites": [["Ca", "4e", 0, 0.25, 0.7225], ["Ir", "4c", 0.25, 0.25, 0.25], ["Ir", "8f", 0.2833, 0, 0], ["Si", "8h", 0, 0.0784, 0.1973]], "relaxed_in": "r²SCAN", "starting_structure": "a calculated one, made by putting other elements into a structure from the Materials Project or the Crystallography Open Database and relaxing it with the learned potential PET-OMat"}, "values": {"filled_shells": {"Ir 5d": {"electrons_per_atom": 8.2, "centre_eV": -3.02, "lower_mark_eV": -6.0, "upper_mark_eV": -0.9}, "Si 3p": {"electrons_per_atom": 2.9, "centre_eV": -4.65, "lower_mark_eV": -7.7, "upper_mark_eV": -1.2}}, "states_at_the_fermi_level_per_eV_per_atom": 0.3, "mean_states_per_eV_per_atom_in_ranges_from_the_fermi_level": {"−1.5 to 0 eV": 0.79, "−0.3 to 0 eV": 0.37, "0 to 0.3 eV": 0.32, "0 to 1.5 eV": 0.21}, "shares_at_the_fermi_level_percent": {"Ir 5d": 58, "Si 3p": 20, "Ca 3d": 7, "the rest": 15}, "states_at_the_fermi_level_per_eV_per_atom_of_its_element": {"Ca 3d": 0.13, "Ir 5d": 0.35, "Si 3p": 0.18}}, "ground_state": {"method": "r²SCAN", "program": "our DFT code", "energy_above_hull_meV_per_atom": 27, "magnetic_order": "none"}, "notes_on_the_results": {"notes": ["Within 1.5 eV of the Fermi level the density of states, per eV and atom and averaged over about 0.1 eV, is highest (1.15) at −1.20 eV. Within 1.5 eV of the Fermi level it is lowest (0.14) at +0.70 eV."]}, "run_times": {"this_property": ["Our DFT code, r²SCAN single point with density of states, 2 runs (12 atoms, 8×8×8 k-mesh, 15×15×15 k-mesh for the density of states): 41 to 48 s each on 16 vCPUs (AMD EPYC).", "Of these, the runs added for the analysis of the shells (methods run: r²SCAN) used 13 vCPU-minutes.", "Of these, the runs added for the analysis of the Fermi level (methods run: r²SCAN) used 11 vCPU-minutes.", "A calculation may also rest on runs that weren't added for it."]}}